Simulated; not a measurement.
{"formula": "Cu3B7O13Cl", "space_group": "F-43c", "property": "dielectric response", "method": {"name": "r²SCAN finite displacements for the vibrations and the Born charges, by forces and Berry phases, and HSE06 perturbation theory for the electronic permittivity, at 0 K, in its magnetic order and averaged over that order's domains", "program": "dft", "known_error": "In our tests of this method on magnetic insulators in which HSE06 gave a value, most of them with a U, the electronic permittivity was typically 5% from the measured one (12 crystals, whose mean errors reached 10%), and the static one typically 7% (15, many measured at room temperature, whose mean errors reached 21%)."}, "notes": ["Perturbation theory here doesn't take r²SCAN with spin, so the electronic permittivity is HSE06's, on the same structure.", "The indices and the reflectance, at normal incidence, hold well below the gap and above the vibrations, and the polarisability is by Clausius and Mossotti's relation.", "Tensors have x along a and y in the plane of a and b, and a Born tensor is that of the atom at its site's listed position, with a row for each direction of the field. An element's sites are numbered in the structure's order.", "The listed frequencies are harmonic, at Γ and transverse, with each degenerate set given once, and a negative one is imaginary. Stability away from Γ wasn't calculated.", "The remaining notes are on the crystal's structure and ground state.", "r²SCAN can choose the wrong magnetic order, or give one to a crystal that really has none."], "caution": "Some of these results are doubtful; see the notes after them.", "structure": {"cell": {"a": 11.924}, "sites": [["Cu", "24c", 0, 0.25, 0.25], ["B", "24d", 0.25, 0, 0], ["B", "32e", 0.0812, 0.0812, 0.0812], ["O", "8a", 0, 0, 0], ["O", "96h", 0.0172, 0.0995, 0.1804], ["Cl", "8b", 0.25, 0.25, 0.25]], "relaxed_in": "r²SCAN", "starting_structure": "a calculated one from the Materials Cloud three-dimensional crystals database, as copied in the data set Massive Atomic Diversity"}, "values": {"static_permittivity": null, "electronic_permittivity": 3.28, "ionic_permittivity": null, "refractive_index": 1.81, "principal_refractive_indices": [1.812, 1.812, 1.812], "birefringence": 0.0, "reflectance_below_the_gap": 0.083, "electronic_polarisability_Å3_per_formula_unit": 21.9, "static_permittivity_tensor": null, "electronic_permittivity_tensor": [[3.28, 0, 0], [0, 3.28, 0], [0, 0, 3.28]], "born_charges_e": [{"site": "Cu", "mean": 2.22, "tensor": [[2.09, 0, 0], [0, 2.29, 0], [0, 0, 2.29]]}, {"site": "B1", "mean": 2.45, "tensor": [[2.24, 0, 0], [0, 2.56, 0.02], [0, -0.02, 2.56]]}, {"site": "B2", "mean": 2.62, "tensor": [[2.62, 0.12, -0.06], [-0.06, 2.62, 0.12], [0.12, -0.06, 2.62]]}, {"site": "O1", "mean": -2.22}, {"site": "O2", "mean": -1.74, "tensor": [[-1.3, -0.01, 0.49], [0.03, -2.02, -0.01], [0.51, 0.11, -1.91]]}, {"site": "Cl", "mean": -1.35}], "infrared_active_frequencies_cm-1": [-43, 142, 199, 224, 248, 299, 382, 452, 497, 581, 615, 682, 807, 892, 973, 984, 1063, 1114, 1184], "permittivity_that_each_adds": null, "other_optical_frequencies_cm-1": [71, 111, 144, 185, 200, 247, 272, 336, 354, 379, 401, 406, 415, 464, 481, 519, 562, 599, 605, 623, 643, 683, 726, 749, 823, 881, 889, 930, 970, 980, 1007, 1055, 1062, 1165, 1172, 1175, 1243, 1260], "highest_polar_longitudinal_frequency_cm-1": 1284}, "ground_state": {"method": "r²SCAN", "program": "dft", "energy_above_hull_meV_per_atom": 0, "magnetic_order": "antiferromagnetic"}, "notes_on_the_results": {"notes": ["The static permittivity is too unsure to count as a result. A vibration at Γ is imaginary, at 43i cm⁻¹, so in r²SCAN the crystal would distort, unless zero-point motion or heat holds it. The ions' response holds only at a minimum. Moving the atoms along the vibration at 43i cm⁻¹ would lower the space group to R3c or Iba2, or further, depending on how its components are combined. From the electrons and the real vibrations alone, the static permittivity would be 8.14. That leaves out a polar vibration that came out imaginary or at zero, so a real crystal's value may be far higher for a field along that vibration's dipole.", "The lowest optical vibration's kinetic energy is 65% Cu and 33% Cl, and the highest one's 74% B and 26% O.", "Where the gap without exact exchange is narrow or closed, as it is here, HSE06's electronic permittivity can be far off.", "For comparison, the crystal was relaxed again and calculated wholly in PBEsol, with a U of 7 eV on Cu. Its volume there is the same. Its gap on the k-mesh is then 1.58 eV. That gives a mean electronic permittivity of 3.84 and no firm static one, with the lowest vibration at 78i cm⁻¹. That relaxation, and any run in PBEsol with phonons or Berry phases, count in this record's times, but not in its values.", "The remaining notes are on the crystal's structure and ground state.", "Without a U, the gap in r²SCAN of a compound with moments on an open d shell can be several times too narrow."]}, "run_times": {"this_property": ["r²SCAN finite-difference Γ-point phonons with their ground state (48 atoms, 4×4×4 k-mesh, spin-polarised): 47 min on 16 vCPUs (AMD EPYC).", "r²SCAN single point with Berry-phase polarisation, 49 runs (48 atoms, 5×5×5 k-mesh, spin-polarised): 43 s to 3.2 min each on 16 vCPUs, summing to 92 min.", "HSE06 single point (48 atoms, 3×3×3 k-mesh, spin-polarised): 1.9 min on 16 vCPUs (AMD EPYC).", "HSE06 DFPT permittivity and Born charges with their ground state (48 atoms, 3×3×3 k-mesh, further k-points of its own for the field's response, spin-polarised): 11 min on 32 vCPUs (Intel Xeon).", "PBEsol+U single point, 2 runs (48 atoms, 3×3×3 k-mesh, spin-polarised): 32 to 35 s each on 4 vCPUs (AMD EPYC).", "PBEsol+U search for the lowest filling of the orbitals (48 atoms, 2×2×2 k-mesh, spin-polarised, light settings): 77 s on 4 vCPUs (AMD EPYC).", "PBEsol+U relaxation, 2 runs (48 atoms, spin-polarised): 26 s (3×3×3 k-mesh, 6 steps) and 43 s (5×5×5 k-mesh, 2 steps) on 16 vCPUs (AMD EPYC).", "PBEsol+U single point with band energies, 2 runs (48 atoms, 5×5×5 k-mesh, spin-polarised): 53 s (bands at 26 k-points) and 79 s (bands at 43 k-points) on 16 vCPUs (AMD EPYC).", "PBEsol+U DFPT Γ-point phonons, permittivity and Born charges with their ground state (48 atoms, 4×4×4 k-mesh, further k-points of its own for the field's response, spin-polarised): 16 min on 16 vCPUs (Intel Xeon).", "Together these used 49 vCPU-hours."]}}